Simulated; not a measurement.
{"formula": "Mg3SnSe4", "space_group": "I-42m", "property": "orbital make-up of the electronic states", "method": {"name": "r²SCAN+rVV10, with Löwdin's projections of the states", "program": "our DFT code", "known_error": "In our tests on 61 crystals, our DFT code and VASP agreed within 0.05 eV on a centre and 1 point on a share nine times in ten, but another choice of orbitals often changes a share by 10 to 60% of itself, and typically moves a centre by 0.1 eV, or by 0.3 for an early metal's d and 0.7 for a metal's p."}, "notes": ["Our DFT code projects the states on free atoms' orbitals, made orthogonal by Löwdin's method, and our own script averages over energy, so counts and shares are approximate.", "A shell's centre is the mean energy of the middle 80% of its filled states, over all its element's atoms, and its marks are the means around their 10% and 90% points. Its count includes its share of the bonds, so a formally empty shell has one too.", "Energies are from the valence-band top, and states are counted down to −17 eV. A shell may have gaps between its marks, so its centre is a mean and needn't be a level. Weight in a distant band can pull a mark far out, and the centre too.", "The shares of the highest filled and the lowest empty state are means over any states that are degenerate with them. Those within 0.3 eV can differ, since a flatter band nearby can outweigh that state.", "The rest of the states lies in shells that aren't named, such as most elements' outer s, or in no orbital, as between the atoms. Most metals' empty p shells aren't projected on, so their neighbours' counts and shares take in part of that weight.", "These states are calculated without spin–orbit coupling, which would split Se 4p and Sn 5p.", "The remaining notes are on the crystal's structure and ground state.", "The gap in r²SCAN+rVV10 is typically 20 to 30% too narrow, by our tests."], "structure": {"cell": {"a": 6.158, "c": 12.08}, "sites": [["Mg", "2a", 0, 0, 0], ["Mg", "4d", 0, 0.5, 0.25], ["Sn", "2b", 0, 0, 0.5], ["Se", "8i", 0.2265, 0.2265, 0.1355]], "relaxed_in": "r²SCAN+rVV10", "starting_structure": "a calculated one from the Alexandria database"}, "values": {"filled_shells": {"Sn 5s": {"electrons_per_atom": 2.0, "centre_eV": -5.95, "lower_mark_eV": -8.6, "upper_mark_eV": -0.4}, "Sn 5p": {"electrons_per_atom": 1.7, "centre_eV": null, "lower_mark_eV": null, "upper_mark_eV": -2.5}, "Se 4p": {"electrons_per_atom": 5.2, "centre_eV": -3.17, "lower_mark_eV": -4.7, "upper_mark_eV": -1.8}}, "shares_within_0.3_eV_of_the_valence_band_top_percent": {"Se 4p": 72, "Sn 5s": 23, "Sn 5p": 1, "the rest": 4}, "shares_within_0.3_eV_of_the_conduction_band_bottom_percent": {"Sn 5p": 55, "Se 4p": 13, "the rest": 31}, "shares_of_the_highest_filled_state_percent": {"Se 4p": 73, "Sn 5s": 23, "the rest": 3}, "shares_of_the_lowest_empty_state_percent": {"Sn 5p": 55, "Se 4p": 13, "the rest": 32}}, "ground_state": {"method": "r²SCAN+rVV10", "program": "our DFT code", "energy_above_hull_meV_per_atom": 151, "magnetic_order": "none"}, "notes_on_the_results": {"notes": ["Part of Sn 5p lies far down, among the s bands, which pull its lower mark down to −11.7 eV, and can pull its centre too, which comes out at −4.15 eV, so neither is given as a value."]}, "run_times": {"this_property": ["Our DFT code, r²SCAN+rVV10 single point with density of states (8 atoms, 5×5×5 k-mesh, 10×10×10 k-mesh for the density of states): 21 s on 16 vCPUs (AMD EPYC)."]}}